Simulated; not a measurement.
{"formula": "Pt3Bi2Se2", "space_group": "I2_13", "property": "Seebeck coefficient against doping and temperature", "of": {"carriers": "holes"}, "method": {"name": "Boltzmann equation at a constant relaxation time, on HSE06's bands with spin–orbit coupling, as our own script fitted them to its levels and r²SCAN's", "program": "The DFT code and BoltzTraP2 26.3.1", "known_error": "In our tests on five undoped semimetals at 300 K, it had the wrong sign in two, and missed the measured coefficients by 8 to 79 μV/K, while it gave another, Fe₂VAl, a false gap of about 1 eV. In later tests with the DFT code on ScAs and WSi₂, whose bands overlap by over 1 eV, it had the right signs, and missed their small coefficients by up to 7 μV/K. Our only test on a doped crystal whose bands overlap by over 0.1 eV in r²SCAN was Cu₃SbSe₄, which is really a semiconductor, and there it missed measured coefficients by up to 370 μV/K."}, "notes": ["Each mass is that of one parabolic band with as many holes and the same conductivity or Seebeck coefficient. Those are of the holes alone, and count the undoped crystal's own among them.", "While one sign of carrier conducts, the coefficient depends on how the relaxation time changes with energy, and not on its length. The second set of values has scattering in proportion to the density of states, which in doped crystals missed measurements by more, nearly always falling short, and sometimes had the wrong sign. Among undoped semimetals it had the measured sign in CoSi, NbP, NbAs, TaAs and ScAs, but on r²SCAN's bands not in Fe₂VAl.", "Doping only moves the Fermi level in the static crystal's bands, which is crude at 10²¹ per cm³. Phonon drag and polarons are left out, and whether the crystal can be so doped or so heated isn't calculated."], "caution": "Some of these results are doubtful; see the notes after them.", "values": {"net_doping_per_cm3": [1e+18, 1e+19, 1e+20, 1e+21], "seebeck_coefficient_microvolt_per_K": {"300 K": [-7, -7, -7, -5], "600 K": [-10, -10, -10, -9], "900 K": [-11, -11, -11, -13]}, "seebeck_coefficient_with_scattering_by_density_of_states_microvolt_per_K": {"300 K": [-2, -2, -4, -15], "600 K": [-5, -5, -7, -22], "900 K": [-10, -10, -12, -27]}, "conductivity_over_relaxation_time_1e18_per_ohm_m_s": {"300 K": [160, 160, 160, 140], "600 K": [160, 160, 160, 150], "900 K": [160, 160, 160, 150]}, "undoped_seebeck_coefficient_microvolt_per_K": {"300 K": -7, "600 K": -10, "900 K": -11}, "undoped_seebeck_coefficient_with_scattering_by_density_of_states_microvolt_per_K": {"300 K": -2, "600 K": -5, "900 K": -10}, "undoped_conductivity_over_relaxation_time_1e18_per_ohm_m_s": {"300 K": 160, "600 K": 160, "900 K": 160}, "undoped_carriers_of_each_sign_per_cm3": {"300 K": 1.1e+21, "600 K": 1.2e+21, "900 K": 1.3e+21}, "fermi_level_below_the_valence_band_top_eV": {"300 K": [1.37, 1.38, 1.39, 1.49], "600 K": [1.38, 1.38, 1.39, 1.48], "900 K": [1.38, 1.38, 1.39, 1.48]}, "conductivity_mass_in_electron_masses": {"300 K": [0.37, 0.37, 0.38, 0.44], "600 K": [0.39, 0.39, 0.39, 0.46], "900 K": [0.41, 0.41, 0.42, 0.5]}, "seebeck_mass_in_electron_masses": {"300 K": [0.33, 0.33, 0.34, 0.62], "600 K": [0.38, 0.38, 0.4, 0.51], "900 K": [0.39, 0.39, 0.39, 0.41]}, "overlap_of_these_bands_eV": 1.9}, "structure": {"cell": {"a": 8.608}, "sites": [["Pt", "12b", 0.2969, 0, 0.25], ["Bi", "8a", 0.0173, 0.0173, 0.0173], ["Se", "8a", 0.2821, 0.2821, 0.2821]], "relaxed_in": "r²SCAN", "starting_structure": "a calculated one from the Materials Project"}, "ground_state": {"method": "r²SCAN", "program": "dft", "energy_above_hull_meV_per_atom": 22, "magnetic_order": "none"}, "notes_on_the_results": {"notes": ["The bands are r²SCAN's, corrected by a fit to HSE06's own levels at 46 k-points. Near the edges the fit misses a point that is left out of it by about 18 meV, on average.", "The bands have an overlap of 1.90 eV, against an overlap of 1.69 eV in r²SCAN with spin–orbit coupling. A narrow gap or an overlap can change much with the method, and these results with it.", "Within 0.3 eV of their top, the valence bands have maxima at Γ (one valley).", "BoltzTraP2 interpolated the bands from 574 k-points that symmetry leaves distinct, and misses further points in and around the overlap by about 3 meV.", "If the real crystal has a gap, even HSE06 may leave it too narrow or closed, since the structure was relaxed without one, which can move the bonds that set it.", "The undoped crystal's own electrons and holes change the coefficient by 10 μV/K or more up to 10²¹ per cm³ at 300 K, up to 10²¹ at 600 K and up to 10²¹ at 900 K, and the second set's often at heavier doping and lower temperature too. Those values, of which some even have their sign reversed, hang on the overlap, and on giving electrons and holes the same relaxation time.", "The undoped values hang on the overlap, and the coefficient above all on the assumption that electrons and holes have the same relaxation time.", "No doping that was calculated gives the coefficient the carriers' own sign, so they have no power factor.", "The remaining notes are on the crystal's structure and ground state.", "Learned potentials relaxed some other structures of this formula and put them higher, and DFT didn't calculate them, so one may still be lower."]}, "run_times": {"this_property": ["r²SCAN+SOC single point with band energies, 15 runs (14 atoms, 6×6×6 k-mesh): from 18 s (bands at 4 k-points) to 81 s (bands at 54 k-points) on 16 vCPUs (AMD EPYC), summing to 15 min.", "Gaussian-process model of a hybrid's correction to the bands, 4 runs: 1 to 2 s each on 4 vCPUs (Intel Xeon), summing to 7 s.", "HSE06+SOC single point with band energies, 7 runs (14 atoms, 3×3×3 k-mesh, bands at 6 k-points, light settings): 2.4 to 3.1 min each on 32 vCPUs (AMD EPYC), summing to 19 min.", "BoltzTraP2, band interpolation and Boltzmann transport (14 atoms, 36 bands, 574 irreducible k-points): 12 s on 4 vCPUs (Intel Xeon).", "BoltzTraP2, band interpolation and search for valleys (14 atoms, 36 bands, 574 irreducible k-points): 6 s on 4 vCPUs (Intel Xeon).", "Together these used 14 vCPU-hours."]}}